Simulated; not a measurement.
{"formula": "K3Tl3OsO8", "space_group": "C2/m", "property": "relaxed structure and formation energy", "method": {"name": "r²SCAN", "program": "our DFT code", "known_error": "On oxides and halides in our tests, it missed measured formation enthalpies by 0.07 eV per atom and volumes by 1% on average. Its competing phases and elements may have used any of our builds. Put on one zero, their energies agreed within 0.13 meV per atom in nine of ten, but about one magnetic run in fifty ended in another state."}, "notes": ["A learned potential took the relaxation's first steps, and DFT finished it. No distortion of lower symmetry was looked for, except any that an order of spins or orbitals brings, so the crystal may be unstable against one.", "The values with spin–orbit coupling rest on a further run, with no atom moved and the spins started along c. All the others leave it out. In our tests on six compounds, our DFT code and VASP differed by 0.01 eV per atom on average in the coupling's effect on the formation energy.", "The hull is built from a list of measured and predicted phases of these elements, in the same method. Most of those were relaxed by a learned potential and then loosely by DFT, which in a few left the potential's cell as it was.", "In our tests the cohesive energies of 22 transition metals missed by 0.4 eV per atom on average, and a compound carries its elements' errors in proportion.", "Without spin–orbit coupling, which lowers free atoms of Tl, Pb, Bi and Po, the cohesive energy is too high.", "A label such as K1 counts that element's sites, in the structure's order.", "The formation energy is relative to bcc K, hcp Tl, hcp Os and O₂ molecules.", "Our list of phases has no other structure of this formula, so none was compared.", "Its gap is called direct or indirect in the zone of the magnetic cell, which is twice as large as the crystal's primitive cell and folds its bands.", "With spin–orbit coupling a gap in r²SCAN is usually too narrow, so it needn't be nearer the real one than the gap without.", "The magnetic orders were compared without spin–orbit coupling, which is strong on Os, and can change which is lowest.", "r²SCAN can choose the wrong magnetic order, or give one to a crystal that really has none."], "caution": "Some of these results are doubtful; see the notes after them.", "values": {"formation_energy_eV_per_atom": -1.205, "energy_above_hull_meV_per_atom": 51, "cohesive_energy_eV_per_atom": 3.85, "band_gap_eV": 0.68, "gap_is_direct": true, "least_direct_gap_eV": 0.68, "density_g_per_cm3": 6.87, "volume_Å3_per_atom": 16.9, "magnetic_order": "antiferromagnetic", "kind_of_order_is_decided_in_this_method": false, "net_moment_μB_per_formula_unit": 0.0, "formation_energy_with_spin_orbit_eV_per_atom": -1.184, "band_gap_with_spin_orbit_eV": 0.56, "dimensions_of_bonding": 3, "is_polar": false, "nearest_neighbours_Å": {"Os–O": 1.88, "Tl–O": 2.11, "K–O": 2.64}, "neighbours": {"K1": "6 O (4 at 2.77 and 2 at 2.81 Å)", "K2": "6 O (4 at 2.70 and 2 at 2.80 Å)", "K3": "6 O at 2.64 to 2.76 Å", "Tl1": "6 O (2 at 2.51, 2 at 2.52 and 2 at 2.56 Å)", "Tl2": "6 O (2 at 2.27 and 4 at 2.36 Å) [TlO₆ octahedron, angles 71 to 109°]", "Tl3": "6 O (2 at 2.11 to 2.17 and 4 at 2.46 to 2.52 Å, the nearest two 178° apart)", "Os": "6 O (1 at 1.88, 2 at 1.91 and 3 at 2.02 Å) [OsO₆ octahedron, angles 84 to 93°]", "O1": "3 Tl (1 at 2.11 and 2 at 2.52 Å) and 3 K (2 at 2.64 and 1 at 2.81 Å)", "O2, O3 and O5": "1 Os at 1.88 to 2.02 Å, 2 Tl at 2.36 to 2.56 Å and 2 K at 2.65 to 2.77 Å", "O4": "3 Tl (1 at 2.17 and 2 at 2.36 Å) and 3 K (2 at 2.74 and 1 at 2.80 Å)", "O6": "1 Os at 2.02 Å, 2 Tl at 2.27 and 2.46 Å and 2 K at 2.70 Å"}, "shortest_distances_of_other_pairs_Å": {"K–K": 3.35, "Tl–Os": 3.38, "Tl–Tl": 3.4, "K–Tl": 3.58, "K–Os": 3.63}, "lowest_mixture_of_other_formulas": [{"formula": "K3OsO5", "space_group": "P3_121", "share_of_atoms": 0.6, "formation_energy_eV_per_atom": -1.593, "structure_is_by_analogy": true}, {"formula": "Tl4O3", "space_group": "P2_1/m", "share_of_atoms": 0.233, "formation_energy_eV_per_atom": -0.727, "structure_is_from": "the Materials Project"}, {"formula": "Tl2O3", "space_group": "Ia-3", "share_of_atoms": 0.167, "formation_energy_eV_per_atom": -0.783, "structure_is_from": "the Materials Project"}], "energy_above_that_mixture_meV_per_atom": 51}, "structure": {"cell": {"a": 12.818, "b": 6.978, "c": 11.818, "beta": 106.36}, "sites": [["K", "2a", 0, 0, 0], ["K", "2d", 0, 0.5, 0.5], ["K", "8j", 0.0009, 0.2493, 0.2588], ["Tl", "4e", 0.25, 0.25, 0], ["Tl", "4f", 0.25, 0.25, 0.5], ["Tl", "4i", 0.2444, 0, 0.7451], ["Os", "4i", 0.2487, 0, 0.2548], ["O", "4i", 0.1444, 0, 0.8594], ["O", "4i", 0.1626, 0, 0.3743], ["O", "4i", 0.3402, 0, 0.1553], ["O", "4i", 0.3422, 0, 0.6224], ["O", "8j", 0.1619, 0.1983, 0.1624], ["O", "8j", 0.1635, 0.2934, 0.6417]], "relaxed_in": "r²SCAN", "before_relaxation": {"source": "a calculated one from the Alexandria database", "space_group": "R-3m", "cell": {"a": 7.043, "c": 18.613}, "sites": [["K", "9d", 0.5, 0, 0.5], ["Tl", "9e", 0.5, 0, 0], ["Os", "3a", 0, 0, 0], ["O", "6c", 0, 0, 0.2671], ["O", "18h", 0.1329, 0.8671, 0.0583]]}}, "notes_on_the_results": {"notes": ["The crystal's relaxation began in space group R-3m with 15 atoms in the primitive cell, and didn't keep that symmetry.", "Through its 6 O, each Tl shares edges with 4 Tl and 2 Os. Through its 6 O, Os shares edges with 6 Tl. That count leaves out K.", "The magnetic order is undecided, since the orders that were compared may have ended in different structures or states.", "The pattern of the opposed spins is in doubt, since the order that was lowest in rougher runs seems to lack a change of structure by which the ground state gained.", "Against the structure on which the magnetic orders were first compared, the lowest one's relaxation strains the crystal by up to 1.9% and shifts atoms by up to 0.28 Å.", "Spin–orbit coupling changes the gap by at most a third, and on average narrows the direct gaps by under a third of the least one, so the bands are taken not to be inverted by it. Its band edges weren't searched for again with spin–orbit coupling, so its gap with that may be too wide.", "Without a U, the gap in r²SCAN of a compound with moments on an open d shell can be several times too narrow."]}, "run_times": {"relaxation_and_ground_state": ["The learned potential PET-MAD, first guess at the structure, which DFT may not use (15 atoms): 22 s on 4 vCPUs (AMD EPYC).", "Our DFT code, r²SCAN single point, 8 runs (15 atoms): from 9 s (108 k-points, light settings) to 24 s (4×4×4 k-mesh, spin-polarised, light settings) on 4 vCPUs (Intel Xeon), summing to 2.0 min.", "Our DFT code, r²SCAN single point, 11 runs (spin-polarised): from 4 s (30 atoms, 49 k-points, light settings) to 4.2 min (60 atoms, 128 k-points) on 16 vCPUs, summing to 9.0 min.", "Our DFT code, r²SCAN relaxation, 3 runs (spin-polarised): from 9 s (15 atoms, 196 k-points, 6 steps) to 3.8 min (60 atoms, 25 k-points, 7 steps) on 16 vCPUs, summing to 6.2 min.", "Our DFT code, r²SCAN single point with band energies, 3 runs (60 atoms, spin-polarised): from 38 s (15 k-points, bands at 10 k-points) to 8.8 min (128 k-points, bands at 42 k-points) on 16 vCPUs (Intel Xeon), summing to 12 min.", "Our DFT code, r²SCAN+SOC single point with band energies (60 atoms, 15 k-points, bands at 10 k-points): 2.8 min on 16 vCPUs (Intel Xeon).", "Together these used 8.1 vCPU-hours."]}}